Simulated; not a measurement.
{"formula": "Ba3NpS6", "space_group": "R-3c", "property": "relaxed structure and formation energy", "method": {"name": "r²SCAN+rVV10", "program": "dft", "known_error": "On compounds of Pa to Cm in our tests, with or without rVV10, it missed over 50 measured formation enthalpies by 0.07 to 0.08 eV per atom and 147 volumes by 2.2% on average."}, "notes": ["A learned potential took the relaxation's first steps, and DFT finished it. No distortion of lower symmetry was looked for, except any that an order of spins or orbitals brings, so the crystal may be unstable against one.", "The values with spin–orbit coupling rest on a further run, with no atom moved and the spins started along c. All the others leave it out. With Pa to Cm we haven't tested the coupling's effect on the formation energy against measurement, and it can differ much between functionals and between programs.", "The hull is built from a list of measured and predicted phases of these elements, in the same method. Most of those were relaxed by a learned potential and then loosely by DFT, which in a few left the potential's cell as it was.", "In our tests the cohesive energies of Th to Cm missed by up to 1 eV per atom.", "The formation energy is relative to bcc Ba, α-Np and orthorhombic S₈.", "Our list of phases has no other structure of this formula, so none was compared.", "A partly filled 5f shell has several states in r²SCAN, and a calculation can end in one that is up to 0.1 eV per atom above the lowest, with another gap and another ranking of the magnetic orders.", "The moments on neptunium are the spins alone, without the orbital moment, which opposes the spin and is usually as large or larger. The real moments on neptunium, and their order, may be quite different, or they may vanish.", "Neptunium has no stable isotope, so this crystal is radioactive.", "With spin–orbit coupling a gap in r²SCAN+rVV10 is usually too narrow, so it needn't be nearer the real one than the gap without.", "r²SCAN+rVV10 can choose the wrong magnetic order, or give one to a crystal that really has none."], "values": {"formation_energy_eV_per_atom": -2.002, "energy_above_hull_meV_per_atom": 83, "cohesive_energy_eV_per_atom": 5.01, "band_gap_eV": 1.12, "gap_is_direct": true, "least_direct_gap_eV": 1.12, "density_g_per_cm3": 4.61, "volume_Å3_per_atom": 30.3, "magnetic_order": "antiferromagnetic", "kind_of_order_is_decided_in_this_method": true, "net_moment_μB_per_formula_unit": 0.0, "formation_energy_with_spin_orbit_eV_per_atom": -2.02, "band_gap_with_spin_orbit_eV": 1.0, "dimensions_of_bonding": 3, "is_polar": false, "nearest_neighbours_Å": {"Np–S": 2.54, "Ba–S": 3.19}, "neighbours": {"Ba": "8 S (4 at 3.19, 2 at 3.25 and 2 at 3.39 Å)", "Np": "6 S at 2.54 Å [NpS₆ octahedron]", "S": "1 Np at 2.54 Å and 4 Ba (2 at 3.19, 1 at 3.25 and 1 at 3.39 Å)"}, "lowest_mixture_of_other_formulas": [{"formula": "Ba4NpS6", "space_group": "R-3c", "share_of_atoms": 0.55, "formation_energy_eV_per_atom": -2.325, "structure_is_by_analogy": true}, {"formula": "Ba2NpS6", "space_group": "P4_2/nmc", "share_of_atoms": 0.45, "formation_energy_eV_per_atom": -1.792, "structure_is_by_analogy": true}], "energy_above_that_mixture_meV_per_atom": 83}, "structure": {"cell": {"a": 11.982, "c": 14.624}, "sites": [["Ba", "18e", 0.365, 0, 0.25], ["Np", "6b", 0, 0, 0], ["S", "36f", 0.0237, 0.1844, 0.4002]], "relaxed_in": "r²SCAN+rVV10", "before_relaxation": {"source": "a calculated one from the Alexandria database", "space_group": "R-3c", "cell": {"a": 12.056, "c": 15.018}, "sites": [["Ba", "18e", 0.3622, 0, 0.25], ["Np", "6b", 0, 0, 0], ["S", "36f", 0.0231, 0.1843, 0.4029]]}}, "notes_on_the_results": {"notes": ["Through its 8 S, Ba shares faces with 4 Ba and 2 Np, edges with 4 Ba, and corners with 4 Ba and 2 Np. Through its 6 S, Np shares faces with 6 Ba, and corners with 6 Ba.", "The relaxed crystal is itself among the listed phases, one from Alexandria.", "The band gap is direct, at the zone-boundary point k = (0.5, 0.5, 0). r²SCAN puts the filled 5f levels of neptunium too high and the empty ones too low, so the real gap may be much wider than r²SCAN's. Here k is in the reciprocal axes of the conventional cell."]}, "run_times": {"relaxation_and_ground_state": ["The learned potential PET-OMat, first guess at the structure, which DFT may not use (20 atoms): 10 s on 4 vCPUs (Intel Xeon).", "r²SCAN+rVV10 single point, 15 runs (spin-polarised): from 10 s (20 atoms, 3×3×3 k-mesh, light settings) to 2.4 min (40 atoms, 16 k-points, light settings) on 16 vCPUs, summing to 12 min.", "r²SCAN+rVV10 single point (20 atoms, 3×3×3 k-mesh, light settings): 31 s on 4 vCPUs (Intel Xeon).", "r²SCAN+rVV10 relaxation, 2 runs (20 atoms, spin-polarised): 24 s (32 k-points, 2 steps) and 58 s (3×3×3 k-mesh, 6 steps) on 16 vCPUs (AMD EPYC).", "r²SCAN+rVV10 single point with band energies, 3 runs (20 atoms, spin-polarised): from 22 s (3×3×3 k-mesh, bands at 12 k-points) to 67 s (80 k-points, bands at 34 k-points) on 16 vCPUs, summing to 2.5 min.", "r²SCAN+rVV10+SOC single point with band energies, 2 runs (20 atoms, 3×3×3 k-mesh): 3.2 min (bands at 12 k-points) and 6.8 min (with a search for the band edges over many further k-points) on 16 vCPUs.", "Together these used 7.0 vCPU-hours."]}}